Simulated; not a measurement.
{"series": "A free film of a compound in the phase monoclinic (P2₁/c) with (100) faces, 6 layers of cations thick, at its crystal's own lattice, with 1 × (O replaced by 2 F) on each face of the cell", "what_changes": "the compound", "about": "These values are gathered from the members' own records, and the series may have further members that aren't given here. A pair of members is compared in the methods that have both. The methods disagree on it if two put it in opposite orders, each by more than any stated margin, and it's otherwise too close to tell if one is within that margin. Signs are counted likewise. A percentage is null where the mean size is within the margin. Agreement between methods doesn't show that they're right.", "quantities": [{"quantity": "the mean surface energy of its two faces, against free HF and H2O at 0 K, in J/m²", "methods_and_checks": ["Single points, in VASP unless another code is named, on r²SCAN+rVV10 structures that the learned potential PET-MAD searched, at 0 K with static nuclei. One-shot HSE06 is HSE06's energy and levels on r²SCAN+rVV10's orbitals, without self-consistency. It hasn't been checked against measurements. A search with twice the effort, from another seed, found a lower form, by over 0.02 J/m², in 3 of 34 films with an ending or moved ions that keep their phase. The largest gain was 0.09 J/m², or 8% of their mean surface energy. The records give the forms so found, but a film with no such start may have missed as much."], "members": [{"member": "HfO2", "r²SCAN+rVV10": 0.638, "r²SCAN": 0.437, "PBEsol": 0.451, "LDA": 0.539, "one-shot HSE06": 0.419, "HSE06": 0.413}, {"member": "ZrO2", "r²SCAN+rVV10": 0.493, "r²SCAN": 0.308, "PBEsol": 0.33, "LDA": 0.418, "one-shot HSE06": 0.304, "HSE06": 0.299}, {"member": "Hf0.5Zr0.5O2", "r²SCAN+rVV10": 0.556, "r²SCAN": 0.362, "PBEsol": 0.381, "LDA": 0.471, "one-shot HSE06": 0.349, "HSE06": 0.343}], "agreement": {"margin": 0.02, "all methods": {"on_each_member's_sign": {"agree": 3, "disagree": 0}, "on_each_pair's_order": {"agree": 3, "disagree": 0}}, "r²SCAN against r²SCAN+rVV10": {"on_each_member's_sign": {"agree": 3, "disagree": 0}, "on_each_pair's_order": {"agree": 3, "disagree": 0}, "mean_difference": -0.193, "mean_absolute_difference_as_percent_of_the_mean_size": 34.4, "mean_absolute_difference_in_changes_between_members_as_percent_of_their_mean_size": 11.0}, "PBEsol against r²SCAN+rVV10": {"on_each_member's_sign": {"agree": 3, "disagree": 0}, "on_each_pair's_order": {"agree": 3, "disagree": 0}, "mean_difference": -0.175, "mean_absolute_difference_as_percent_of_the_mean_size": 31.1, "mean_absolute_difference_in_changes_between_members_as_percent_of_their_mean_size": 16.6}, "LDA against r²SCAN+rVV10": {"on_each_member's_sign": {"agree": 3, "disagree": 0}, "on_each_pair's_order": {"agree": 3, "disagree": 0}, "mean_difference": -0.0863, "mean_absolute_difference_as_percent_of_the_mean_size": 15.4, "mean_absolute_difference_in_changes_between_members_as_percent_of_their_mean_size": 16.6}, "one-shot HSE06 against r²SCAN+rVV10": {"on_each_member's_sign": {"agree": 3, "disagree": 0}, "on_each_pair's_order": {"agree": 3, "disagree": 0}, "mean_difference": -0.205, "mean_absolute_difference_as_percent_of_the_mean_size": 36.5, "mean_absolute_difference_in_changes_between_members_as_percent_of_their_mean_size": 20.7}, "HSE06 against r²SCAN+rVV10": {"on_each_member's_sign": {"agree": 3, "disagree": 0}, "on_each_pair's_order": {"agree": 3, "disagree": 0}, "mean_difference": -0.211, "mean_absolute_difference_as_percent_of_the_mean_size": 37.5, "mean_absolute_difference_in_changes_between_members_as_percent_of_their_mean_size": 21.4}}}, {"quantity": "the film's energy over the compound's usual crystal, against free HF and H2O at 0 K, in meV per cation", "methods_and_checks": ["Single points, in VASP unless another code is named, on r²SCAN+rVV10 structures that the learned potential PET-MAD searched, at 0 K with static nuclei. One-shot HSE06 is HSE06's energy and levels on r²SCAN+rVV10's orbitals, without self-consistency. It hasn't been checked against measurements. A search with twice the effort, from another seed, found a lower form, by over 0.02 J/m², in 3 of 34 films with an ending or moved ions that keep their phase. The largest gain was 0.09 J/m², or 8% of their mean surface energy. The records give the forms so found, but a film with no such start may have missed as much."], "members": [{"member": "HfO2", "r²SCAN+rVV10": 180.5, "r²SCAN": 123.8, "PBEsol": 127.8, "LDA": 152.7, "one-shot HSE06": 118.4, "HSE06": 117.0}, {"member": "ZrO2", "r²SCAN+rVV10": 141.9, "r²SCAN": 88.8, "PBEsol": 95.1, "LDA": 120.5, "one-shot HSE06": 87.5, "HSE06": 86.2}, {"member": "Hf0.5Zr0.5O2", "r²SCAN+rVV10": 158.7, "r²SCAN": 103.3, "PBEsol": 108.8, "LDA": 134.4, "one-shot HSE06": 99.5, "HSE06": 97.9}], "agreement": {"margin": 3.0, "all methods": {"on_each_member's_sign": {"agree": 3, "disagree": 0}, "on_each_pair's_order": {"agree": 3, "disagree": 0}}, "r²SCAN against r²SCAN+rVV10": {"on_each_member's_sign": {"agree": 3, "disagree": 0}, "on_each_pair's_order": {"agree": 3, "disagree": 0}, "mean_difference": -55.1, "mean_absolute_difference_as_percent_of_the_mean_size": 34.3, "mean_absolute_difference_in_changes_between_members_as_percent_of_their_mean_size": 9.3}, "PBEsol against r²SCAN+rVV10": {"on_each_member's_sign": {"agree": 3, "disagree": 0}, "on_each_pair's_order": {"agree": 3, "disagree": 0}, "mean_difference": -49.8, "mean_absolute_difference_as_percent_of_the_mean_size": 31.1, "mean_absolute_difference_in_changes_between_members_as_percent_of_their_mean_size": 15.3}, "LDA against r²SCAN+rVV10": {"on_each_member's_sign": {"agree": 3, "disagree": 0}, "on_each_pair's_order": {"agree": 3, "disagree": 0}, "mean_difference": -24.5, "mean_absolute_difference_as_percent_of_the_mean_size": 15.3, "mean_absolute_difference_in_changes_between_members_as_percent_of_their_mean_size": 16.6}, "one-shot HSE06 against r²SCAN+rVV10": {"on_each_member's_sign": {"agree": 3, "disagree": 0}, "on_each_pair's_order": {"agree": 3, "disagree": 0}, "mean_difference": -58.6, "mean_absolute_difference_as_percent_of_the_mean_size": 36.5, "mean_absolute_difference_in_changes_between_members_as_percent_of_their_mean_size": 19.9}, "HSE06 against r²SCAN+rVV10": {"on_each_member's_sign": {"agree": 3, "disagree": 0}, "on_each_pair's_order": {"agree": 3, "disagree": 0}, "mean_difference": -60.0, "mean_absolute_difference_as_percent_of_the_mean_size": 37.4, "mean_absolute_difference_in_changes_between_members_as_percent_of_their_mean_size": 20.2}}}, {"quantity": "the film's gap, in eV", "methods_and_checks": ["Single points, in VASP unless another code is named, on r²SCAN+rVV10 structures that the learned potential PET-MAD searched, at 0 K with static nuclei. One-shot HSE06 is HSE06's energy and levels on r²SCAN+rVV10's orbitals, without self-consistency. The crystals' ionisation energies in HSE06, one-shot or self-consistent, against 9 from photoemission on oxides and GaN: 7% off on average (our mark is 10%), and 3 are too large in size; the changes between them are 71% off (mark 50%), and 24 of 27 go the right way. This missed our marks. A search with twice the effort, from another seed, found a lower form, by over 0.02 J/m², in 3 of 34 films with an ending or moved ions that keep their phase. The largest gain was 0.09 J/m², or 8% of their mean surface energy. The records give the forms so found, but a film with no such start may have missed as much. One-shot gaps are wider than self-consistent ones by 10% in TiO2, 32% in CeO2, and within 5% of them in our other compounds that had both."], "members": [{"member": "HfO2", "r²SCAN+rVV10": 4.73, "one-shot HSE06": 5.94, "HSE06": 5.84}, {"member": "ZrO2", "r²SCAN+rVV10": 4.3, "one-shot HSE06": 5.48, "HSE06": 5.38}, {"member": "Hf0.5Zr0.5O2", "r²SCAN+rVV10": 4.41, "one-shot HSE06": 5.61, "HSE06": 5.51}], "agreement": {"margin": 0.05, "all methods": {"on_each_member's_sign": {"agree": 3, "disagree": 0}, "on_each_pair's_order": {"agree": 3, "disagree": 0}}, "one-shot HSE06 against r²SCAN+rVV10": {"on_each_member's_sign": {"agree": 3, "disagree": 0}, "on_each_pair's_order": {"agree": 3, "disagree": 0}, "mean_difference": 1.2, "mean_absolute_difference_as_percent_of_the_mean_size": 26.7, "mean_absolute_difference_in_changes_between_members_as_percent_of_their_mean_size": 7.0}, "HSE06 against r²SCAN+rVV10": {"on_each_member's_sign": {"agree": 3, "disagree": 0}, "on_each_pair's_order": {"agree": 3, "disagree": 0}, "mean_difference": 1.1, "mean_absolute_difference_as_percent_of_the_mean_size": 24.5, "mean_absolute_difference_in_changes_between_members_as_percent_of_their_mean_size": 7.0}}}, {"quantity": "the crystal's ionisation energy through the film's faces, as their mean, in eV", "methods_and_checks": ["Single points, in VASP unless another code is named, on r²SCAN+rVV10 structures that the learned potential PET-MAD searched, at 0 K with static nuclei. One-shot HSE06 is HSE06's energy and levels on r²SCAN+rVV10's orbitals, without self-consistency. The crystals' ionisation energies in HSE06, one-shot or self-consistent, against 9 from photoemission on oxides and GaN: 7% off on average (our mark is 10%), and 3 are too large in size; the changes between them are 71% off (mark 50%), and 24 of 27 go the right way. This missed our marks. A search with twice the effort, from another seed, found a lower form, by over 0.02 J/m², in 3 of 34 films with an ending or moved ions that keep their phase. The largest gain was 0.09 J/m², or 8% of their mean surface energy. The records give the forms so found, but a film with no such start may have missed as much. One-shot gaps are wider than self-consistent ones by 10% in TiO2, 32% in CeO2, and within 5% of them in our other compounds that had both."], "members": [{"member": "HfO2", "r²SCAN+rVV10": 9.11, "one-shot HSE06": 9.84, "HSE06": 9.93}, {"member": "ZrO2", "r²SCAN+rVV10": 8.96, "one-shot HSE06": 9.69, "HSE06": 9.77}, {"member": "Hf0.5Zr0.5O2", "r²SCAN+rVV10": 9.03, "one-shot HSE06": 9.77, "HSE06": 9.86}], "agreement": {"margin": 0.05, "all methods": {"on_each_member's_sign": {"agree": 3, "disagree": 0}, "on_each_pair's_order": {"agree": 3, "disagree": 0}}, "one-shot HSE06 against r²SCAN+rVV10": {"on_each_member's_sign": {"agree": 3, "disagree": 0}, "on_each_pair's_order": {"agree": 3, "disagree": 0}, "mean_difference": 0.733, "mean_absolute_difference_as_percent_of_the_mean_size": 8.1, "mean_absolute_difference_in_changes_between_members_as_percent_of_their_mean_size": 6.7}, "HSE06 against r²SCAN+rVV10": {"on_each_member's_sign": {"agree": 3, "disagree": 0}, "on_each_pair's_order": {"agree": 3, "disagree": 0}, "mean_difference": 0.82, "mean_absolute_difference_as_percent_of_the_mean_size": 9.1, "mean_absolute_difference_in_changes_between_members_as_percent_of_their_mean_size": 13.3}}}, {"quantity": "the energy of the change from the bare film, against free HF and H2O at 0 K, in eV for each (O replaced by 2 F)", "methods_and_checks": ["Single points, in VASP unless another code is named, on r²SCAN+rVV10 structures that the learned potential PET-MAD searched, at 0 K with static nuclei. One-shot HSE06 is HSE06's energy and levels on r²SCAN+rVV10's orbitals, without self-consistency. It hasn't been checked against measurements. A search with twice the effort, from another seed, found a lower form, by over 0.02 J/m², in 3 of 34 films with an ending or moved ions that keep their phase. The largest gain was 0.09 J/m², or 8% of their mean surface energy. The records give the forms so found, but a film with no such start may have missed as much."], "members": [{"member": "HfO2", "r²SCAN+rVV10": -2.656, "r²SCAN": -2.593, "PBEsol": -2.315, "LDA": -2.539, "one-shot HSE06": -2.389, "HSE06": -2.391}, {"member": "ZrO2", "r²SCAN+rVV10": -2.521, "r²SCAN": -2.459, "PBEsol": -2.19, "LDA": -2.419, "one-shot HSE06": -2.286, "HSE06": -2.29}, {"member": "Hf0.5Zr0.5O2", "r²SCAN+rVV10": -2.583, "r²SCAN": -2.524, "PBEsol": -2.253, "LDA": -2.478, "one-shot HSE06": -2.345, "HSE06": -2.349}], "agreement": {"margin": 0.03, "all methods": {"on_each_member's_sign": {"agree": 3, "disagree": 0}, "on_each_pair's_order": {"agree": 3, "disagree": 0}}, "r²SCAN against r²SCAN+rVV10": {"on_each_member's_sign": {"agree": 3, "disagree": 0}, "on_each_pair's_order": {"agree": 3, "disagree": 0}, "mean_difference": 0.0613, "mean_absolute_difference_as_percent_of_the_mean_size": 2.4, "mean_absolute_difference_in_changes_between_members_as_percent_of_their_mean_size": 3.0}, "PBEsol against r²SCAN+rVV10": {"on_each_member's_sign": {"agree": 3, "disagree": 0}, "on_each_pair's_order": {"agree": 3, "disagree": 0}, "mean_difference": 0.334, "mean_absolute_difference_as_percent_of_the_mean_size": 12.9, "mean_absolute_difference_in_changes_between_members_as_percent_of_their_mean_size": 8.1}, "LDA against r²SCAN+rVV10": {"on_each_member's_sign": {"agree": 3, "disagree": 0}, "on_each_pair's_order": {"agree": 3, "disagree": 0}, "mean_difference": 0.108, "mean_absolute_difference_as_percent_of_the_mean_size": 4.2, "mean_absolute_difference_in_changes_between_members_as_percent_of_their_mean_size": 11.1}, "one-shot HSE06 against r²SCAN+rVV10": {"on_each_member's_sign": {"agree": 3, "disagree": 0}, "on_each_pair's_order": {"agree": 3, "disagree": 0}, "mean_difference": 0.247, "mean_absolute_difference_as_percent_of_the_mean_size": 9.5, "mean_absolute_difference_in_changes_between_members_as_percent_of_their_mean_size": 23.7}, "HSE06 against r²SCAN+rVV10": {"on_each_member's_sign": {"agree": 3, "disagree": 0}, "on_each_pair's_order": {"agree": 3, "disagree": 0}, "mean_difference": 0.243, "mean_absolute_difference_as_percent_of_the_mean_size": 9.4, "mean_absolute_difference_in_changes_between_members_as_percent_of_their_mean_size": 25.2}}}, {"quantity": "the mean surface stress, in N/m", "methods_and_checks": ["Single points, in VASP unless another code is named, on r²SCAN+rVV10 structures that the learned potential PET-MAD searched, at 0 K with static nuclei. One-shot HSE06 is HSE06's energy and levels on r²SCAN+rVV10's orbitals, without self-consistency. It hasn't been checked against measurements. A search with twice the effort, from another seed, found a lower form, by over 0.02 J/m², in 3 of 34 films with an ending or moved ions that keep their phase. The largest gain was 0.09 J/m², or 8% of their mean surface energy. The records give the forms so found, but a film with no such start may have missed as much."], "members": [{"member": "HfO2", "r²SCAN+rVV10": 0.68}, {"member": "ZrO2", "r²SCAN+rVV10": 0.6}, {"member": "Hf0.5Zr0.5O2", "r²SCAN+rVV10": 0.52}]}]}